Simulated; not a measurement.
{"formula": "Zn2(HPO3)2·5H2O", "space_group": "P-1", "property": "elastic stiffness", "method": {"name": "r²SCAN, from the stresses under strains of about 1% with the atoms relaxed, at 0 K", "program": "dft", "known_error": "In our tests of r²SCAN on semiconductors and insulators without moments, the bulk modulus was typically 6% from the measured one (167 crystals), and the shear modulus 4%, mostly too high (57)."}, "notes": ["The constants are the independent ones, in Voigt's notation, with x along a and y in the plane of a and b.", "The first three moduli are a polycrystal's, as Hill's means of Reuss's and Voigt's bounds, and they give the sound speeds and the Debye temperature. The hydrostatic bulk modulus is a single crystal's, in the limit of zero pressure. The minimum conductivity is Cahill's estimate of what vibrations alone would carry in the same solid fully disordered, at high temperature, and isn't the crystal's.", "An elastically stable crystal can still have unstable vibrations.", "The remaining notes are on the crystal's structure and ground state.", "The gap in r²SCAN is typically 20 to 30% too narrow, by our tests."], "structure": {"cell": {"a": 7.474, "b": 7.585, "c": 9.42, "alpha": 88.95, "beta": 89.93, "gamma": 85.75}, "sites": [["Zn", "1a", 0, 0, 0], ["Zn", "1h", 0.5, 0.5, 0.5], ["Zn", "2i", -0.0023, 0.4998, 0.2496], ["H", "2i", 0.0393, 0.0843, 0.2595], ["H", "2i", 0.0301, 0.879, 0.2728], ["H", "2i", 0.2316, 0.1124, 0.4813], ["H", "2i", 0.2397, 0.2333, 0.9475], ["H", "2i", 0.2443, 0.7376, 0.6046], ["H", "2i", 0.3399, 0.0556, 0.9004], ["H", "2i", 0.4036, 0.6623, 0.978], ["H", "2i", 0.4052, 0.398, 0.7613], ["H", "2i", 0.3877, 0.0493, 0.1619], ["H", "2i", 0.387, 0.6015, 0.2489], ["H", "2i", 0.425, 0.8116, 0.658], ["H", "2i", 0.468, 0.9044, 0.2663], ["P", "2i", 0.1375, 0.2794, 0.4864], ["P", "2i", 0.2287, 0.6061, 0.9872], ["O", "2i", 0.0053, 0.7187, 0.6333], ["O", "2i", 0.0535, 0.2892, 0.6344], ["O", "2i", 0.0779, 0.9731, 0.2139], ["O", "2i", 0.094, 0.7562, 0.9479], ["O", "2i", 0.2184, 0.4587, 0.8767], ["O", "2i", 0.2137, 0.5341, 0.1395], ["O", "2i", 0.2586, 0.1076, 0.9733], ["O", "2i", 0.2601, 0.424, 0.4538], ["O", "2i", 0.3741, 0.7319, 0.5915], ["O", "2i", 0.4917, 0.0175, 0.2218], ["O", "2i", 0.4921, 0.6436, 0.2971]], "relaxed_in": "r²SCAN", "starting_structure": "a measured one from the Crystallography Open Database"}, "values": {"bulk_modulus_GPa": 26.6, "shear_modulus_GPa": 11.8, "young_modulus_GPa": 30.8, "poisson_ratio": 0.31, "elastically_stable": true, "elastic_constants_GPa": {"C11": 45.1, "C12": 15.3, "C13": 15.3, "C22": 41.6, "C23": 20.9, "C33": 65.3, "C44": 14.1, "C55": 13.4, "C66": 5.6, "C14": 2.6, "C15": -1.5, "C16": 3.7, "C24": 0.4, "C25": -4.3, "C26": 1.3, "C34": 3.2, "C35": 1.4, "C36": 4.9, "C45": 2.6, "C46": 0.1, "C56": 0.4}, "density_g_per_cm3": 2.38, "hydrostatic_bulk_modulus_GPa": 24.9, "bulk_modulus_bounds_GPa": [24.9, 28.3], "shear_modulus_bounds_GPa": [10.3, 13.3], "universal_anisotropy_index": 1.6, "bulk_over_shear_modulus": 2.26, "young_moduli_along_x_y_z_GPa": [36.7, 30.8, 49.8], "linear_compressibilities_along_x_y_z_per_TPa": [16.6, 15.3, 8.35], "longitudinal_sound_speed_km_per_s": 4.22, "transverse_sound_speed_km_per_s": 2.23, "mean_sound_speed_km_per_s": 2.49, "debye_temperature_K": 346, "minimum_lattice_thermal_conductivity_W_per_m_K": 1.0}, "ground_state": {"method": "r²SCAN", "program": "dft", "energy_above_hull_meV_per_atom": 10, "magnetic_order": "none"}, "run_times": {"this_property": ["r²SCAN relaxation in a fixed cell for the elastic constants, 13 runs (54 atoms, 36 k-points): from 16 s (1 step) to 47 s (7 steps) on 16 vCPUs (AMD EPYC), summing to 7.5 min."]}}